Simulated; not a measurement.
{"formula": "Sc8P3Te3Se", "space_group": "R-3m", "property": "plasma frequency and Fermi velocity", "method": {"name": "r²SCAN", "program": "The DFT code and BoltzTraP2 26.3.1", "known_error": "In our tests on 28 metals, its plasma frequencies missed the measured ones by 13% in the median and were mostly too high, most of all in the magnets Fe and FeSn, at 1.7 and 2.6 times the measured."}, "notes": ["BoltzTraP2 interpolated the bands from 489 irreducible k-points. The sums over the Fermi surface are at 300 K, without spin–orbit coupling. The plasma frequency is Drude's, unscreened. All electrons are taken to have one mean free path λ, which isn't calculated. Correlations that make electrons heavier are left out."], "structure": {"cell": {"a": 7.731, "c": 19.702}, "sites": [["Sc", "6c", 0, 0, 0.2341], ["Sc", "18h", 0.1582, 0.8418, 0.0945], ["P", "9d", 0.5, 0, 0.5], ["Te", "9e", 0.5, 0, 0], ["Se", "3b", 0, 0, 0.5]], "relaxed_in": "r²SCAN", "starting_structure": "a calculated one from the Alexandria database"}, "values": {"plasma_frequency_eV": 2.25, "rms_fermi_velocity_1e5_m_per_s": 3.07, "resistivity_times_mean_free_path_1e-16_ohm_m2": 32.8, "lowest_plasma_frequency_eV": 1.35, "highest_plasma_frequency_eV": 2.59, "resistivity_times_mean_free_path_along_best_axis_1e-16_ohm_m2": 25.6, "resistivity_times_mean_free_path_along_worst_axis_1e-16_ohm_m2": 75.3}, "ground_state": {"method": "r²SCAN", "program": "dft", "energy_above_hull_meV_per_atom": 78, "magnetic_order": "none"}, "notes_on_the_results": {"notes": ["The plasma frequency is 2.59 eV in the ab plane and 1.35 along c, with a root mean square of 2.25. On their own k-mesh, these sums have 0.47 states per eV and atom at the Fermi level.", "The resistivity times λ is 25.6 × 10⁻¹⁶ Ω m² in the ab plane and 75.3 along c, with a harmonic mean of 32.8."]}, "run_times": {"this_property": ["r²SCAN single point with band energies, 7 runs (15 atoms, 5×5×5 k-mesh): from 7 s (bands at 32 k-points) to 53 s (bands at 489 k-points) on 16 vCPUs, summing to 3.1 min.", "BoltzTraP2, band interpolation and Boltzmann transport, 4 runs (15 atoms, 6 bands): from 3 s (32 irreducible k-points) to 5 s (489 irreducible k-points) on 4 vCPUs (AMD EPYC), summing to 15 s.", "Together these used 50 vCPU-minutes."]}}